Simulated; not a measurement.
{"formula": "Pd4InSe8", "space_group": "F-43m", "property": "optical response and colour of a metal", "method": {"name": "r²SCAN", "program": "dft", "known_error": "In our tests on 21 metals, its reflectance near 633 nm missed the measured one by 4 percentage points in the median, but by 19 to 28 in copper, TiN and AuAl₂, and in an earlier test by 38 in VN."}, "notes": ["The spectrum is that of independent particles, without local fields or spin–orbit coupling. The free electrons' damping isn't calculated, but taken as 0.1 eV. The transitions between bands are smeared by 0.1 eV, and their lifetimes, which would smooth peaks and dips, are left out.", "A reflectance is a flat surface's at normal incidence, and the colour is that of its mirror reflection in daylight. They and ε are means over polarisations. The film is free-standing and has that mean ε, and the sunlight is AM1.5G. The sphere is far smaller than the wavelength, and a value for a range is a mean over photon energy. The dip is the lowest clear local minimum from 390 to 750 nm, and its place is only rough.", "The lowest plasmon is taken as the first energy at which ε₁ rises through zero with an ε₂ under 2, or under 5 if that zero is sharp. The strongest peak of energy loss can lie far higher. Over 8 eV ε₁ often grazes zero, so the plasmon can be many eV wide, and another zero could have counted. Its energy hasn't been tested against measurement."], "structure": {"cell": {"a": 10.72}, "sites": [["Pd", "16e", 0.3817, 0.3817, 0.3817], ["In", "4a", 0, 0, 0], ["Se", "16e", 0.1406, 0.1406, 0.1406], ["Se", "16e", 0.6145, 0.6145, 0.6145]], "relaxed_in": "r²SCAN", "starting_structure": "a calculated one from the Alexandria database"}, "values": {"unscreened_plasma_energy_of_free_electrons_eV": 2.93, "lowest_plasmon_eV": 17.7, "interband_onset_eV": null, "reflectance_percent": {"450 nm": 46, "550 nm": 50, "633 nm": 43, "650 nm": 42}, "permittivity_at_633_nm": {"ε1": 9.1, "ε2": 14}, "dip_in_reflectance": {"wavelength_nm": 480, "reflectance_percent": 44}, "interband_ε2": {"0.5 eV": 23, "0.75 eV": 29, "1 eV": 15, "1.25 eV": 13, "1.5 eV": 6.5, "2 eV": 15, "3 eV": 11, "5 eV": 4.4}, "colour_CIELAB": {"L*": 75, "a*": -6, "b*": 3, "C*": 7}, "sunlight_absorbed_by_an_opaque_piece_percent": 54, "daylight_through_a_10_nm_film_percent": 26, "absorption_of_a_small_sphere_in_water_um2_per_um3": {"400 to 700 nm": 17, "700 to 1350 nm": 8.8}, "mean_interband_ε2_from_800_to_2500_nm": 17}, "ground_state": {"method": "r²SCAN", "program": "dft", "energy_above_hull_meV_per_atom": 85, "magnetic_order": "none"}, "notes_on_the_results": {"notes": ["The mean ε₁ first rises through zero at 1.14 eV, but with an ε₂ of 14 that is too damped to count as a plasmon. The lowest zero that is sharp, or has little loss, is the plasmon at 17.70 eV.", "Up to 8 eV, the mean ε₂ of the transitions between bands has local peaks of 19 at 2.2 eV, 5.7 at 4.1 eV and 5.2 at 6.2 eV. It is already over 1 at 0.3 eV, the lowest energy that is looked at, so no onset is given. A clear window, in which it stays under 1 just above the plasmon, is looked for only where the plasmon lies under 5 eV.", "Between 0.5 and 5 eV, a small sphere of it in water absorbs with its most prominent peak at 3.57 eV, where its cross-section for each volume is 70 μm² per μm³ and ε is −1.8 + 4.9i. The sphere's plasmon needs ε₁ near −3.5 and a small ε₂."]}, "run_times": {"this_property": ["r²SCAN single point with independent-particle optics (13 atoms, 6×6×6 k-mesh, 215 bands, k·p interpolation between the k-points): 1.9 min on 4 vCPUs (Intel Xeon)."]}}